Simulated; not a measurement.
{"formula": "Zr2At3Br3", "space_group": "P-62m", "property": "refractive index and optical absorption", "method": {"name": "r²SCAN with spin–orbit coupling, by independent particles, with the shift that would give HSE06's gap without the coupling, and without excitons, local fields or phonons", "program": "dft", "known_error": "In our tests it missed 15 measured gaps of compounds of Tl, Pb or Bi by 0.4 eV on average, mostly too low, and eight refractive indices were 4% too high."}, "notes": ["Each transition is smeared by 0.1 eV, which limits how well an onset is placed.", "The remaining notes are on the crystal's structure and ground state.", "Nearly all the compounds of At from which the hull is built are copies of like elements' compounds, so a missing competing phase is likelier than usual.", "Spin–orbit coupling, left out unless a result names it, is strong in At. In our r²SCAN tests it raised four astatides' formation energies by 0.2 eV per At atom, lowered KAtF₄'s by as much, and narrowed the astatides' gaps by up to 0.9 eV."], "caution": "Some of these results are doubtful; see the notes after them.", "structure": {"cell": {"a": 7.294, "c": 6.465}, "sites": [["Zr", "2e", 0, 0, 0.2683], ["At", "3f", 0.339, 0, 0], ["Br", "3g", 0.6939, 0, 0.5]], "relaxed_in": "r²SCAN+rVV10", "starting_structure": "a guess, made by putting other elements into another crystal's structure, with its cell estimated from like compounds, by learned potentials and a fit to DFT's volumes"}, "values": {"refractive_index_at_long_wavelengths": 2.74, "electronic_permittivity": 7.92, "refractive_index_at_589_nm": 2.21, "refractive_index_at_589_nm_by_polarisation": {"across c": 2.49, "along c": 1.65}, "birefringence_at_long_wavelengths": 1.374, "birefringence_at_589_nm": 0.842, "abbe_number": null, "onset_of_direct_absorption_at_1_per_μm_eV": 1.11, "onset_above_band_gap_eV": 0.35, "onset_of_direct_absorption_at_10_per_μm_eV": 1.38, "direct_absorption_at_589_nm_per_μm": 24, "efficiency_of_an_ideal_solar_cell_0.5_μm_thick_by_direct_absorption_percent": 19.0}, "ground_state": {"method": "r²SCAN+rVV10", "program": "dft", "energy_above_hull_meV_per_atom": 15, "magnetic_order": "none"}, "notes_on_the_results": {"notes": ["Every transition is moved up by 0.58 eV, which without the coupling would make the least direct gap 1.08 eV, as in HSE06. The coupling narrows r²SCAN's least direct gap by 0.04 eV, to 0.47 eV, which the shift makes 1.04 eV. It narrows r²SCAN's band gap by 0.03 eV, and the same change turns the 0.79 eV in HSE06 into 0.76 eV.", "The absorption at 589 nm is rough: near that height above the edge, a sum on this k-mesh without the coupling is up to 40% off the converged absorption. The absorption that is given below without the coupling is the converged one.", "Some polarisation reaches 1 per μm at 1.06 eV, and at 1.75 eV all of them do, a spread of 0.69 eV. By axis, it is first reached at 1.75 eV across c and 1.06 eV along c.", "Up to 8 eV, the mean ε₂, smoothed by 0.1 eV, has peaks of 12 at 1.6 eV, 3.3 at 2.9 eV, 5.1 at 5.0 eV and 5.3 at 5.7 eV.", "Light of 589 nm lies above the direct gap, so the index there is the real part of a complex one, which we haven't tested and which can change fast with the wavelength. The mean index rises by 0.4436 from 656 to 486 nm, for an Abbe number of 2.7, which doesn't count, since the crystal absorbs at or near those wavelengths.", "The mean indices, the absorption, its onsets and the efficiency are from n and k averaged over the three principal polarisations, whose permittivities are the eigenvalues of the complex tensor. The electronic permittivity is the mean of those eigenvalues in the static limit, and so needn't be the mean index squared. At 589 nm the three polarisations have indices of 1.65, 2.49 and 2.49, and coefficients 4πk/λ of 68, 2.0 and 2.0 per μm. Where the polarisations differ much, a real film or powder can be far from their mean, depending on its grains' size and orientation. Strong transitions at lower photon energies push at least one polarisation's ε₁ near or below zero there. Local fields and those transitions' lifetimes would move and weaken that resonance, so the values at this wavelength are only rough.", "Sunlight (AM1.5G) offers 57.3 mA/cm² above the band gap of 0.76 eV, of which a film 500 nm thick on a mirror, with no reflection at its front, absorbs 44.0 by direct transitions. With only the radiative loss of a perfect absorber with that gap, a film's efficiency would be 19.0%. That is as uncertain as the absorption near the edge.", "Without the coupling, by the same functional and shift, absorption would reach 1 per μm at 1.20 eV, which is 0.41 eV above its band gap of 0.79 eV; the spread between polarisations would be 1.44 eV; at 589 nm the absorption would be 19 per μm and the index 2.21; a film's efficiency would be 18.8%.", "Local fields would lower the index and the absorption most for light polarised perpendicular to its chains. The shift exceeds the unshifted direct gap with the coupling, so the strength of the absorption near the edge is uncertain. The coupling could be strong enough here to have inverted the bands, which this crystal's symmetry wouldn't show. If it has, this isn't an ordinary insulator's spectrum.", "The onsets share the error of HSE06's gap. In our tests on 27 semiconductors to which it gave under 1 eV, HSE06 missed the measured gap by 0.2 eV on average.", "The remaining notes are on the crystal's structure and ground state.", "In r²SCAN+rVV10, a gap as narrow as this crystal's is often half the real one, or less."]}, "run_times": {"this_property": ["r²SCAN single point, 2 runs (8 atoms): 25 s (4×4×4 k-mesh) and 30 s (150 k-points) on 4 vCPUs (Intel Xeon).", "r²SCAN single point with band energies, 3 runs (8 atoms, 5×5×5 k-mesh): from 50 s (bands at 36 k-points) to 78 s (bands at 70 k-points) on 4 vCPUs (Intel Xeon), summing to 3.0 min.", "HSE06 single point with band energies (8 atoms, 80 k-points, bands at 5 k-points): 2.7 min on 16 vCPUs (Intel Xeon).", "r²SCAN+SOC single point with band energies (8 atoms, 80 k-points, with a search for the band edges over many further k-points): 3.6 min on 16 vCPUs (Intel Xeon).", "r²SCAN+SOC ground state and band symmetries (8 atoms, 4×4×4 k-mesh): 66 s on 16 vCPUs (Intel Xeon).", "r²SCAN+SOC single point with independent-particle optics (8 atoms, 5×5×5 k-mesh, 20×20×20 k-mesh for the optics, 122 empty bands): 35 min on 32 vCPUs (Intel Xeon).", "r²SCAN single point with independent-particle optics (8 atoms, 5×5×5 k-mesh, 20×20×20 k-mesh for the optics, 61 empty bands): 7.8 min on 16 vCPUs (Intel Xeon).", "r²SCAN single point with independent-particle optics (8 atoms, 150 k-points, 61 empty bands, k·p interpolation between the k-points): 9.1 min on 4 vCPUs (Intel Xeon).", "Together these used 24 vCPU-hours."]}}